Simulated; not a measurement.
{"formula": "Ba3B2N4", "space_group": "P2_12_12_1", "property": "spin–orbit splittings at the band edges", "method": {"name": "r²SCAN with spin–orbit coupling", "program": "dft", "known_error": "In our tests on 11 semiconductors with no atom heavier than tellurium, r²SCAN's split-off energies were typically 5% under the measured ones (in Carrier and Wei, arXiv:cond-mat/0403409), while its gaps are usually too narrow, and its spin splittings have had only one test against measurement (Sakano et al., arXiv:1205.3005)."}, "notes": ["The bands, and so the gap, were made self-consistent with spin–orbit coupling, with no atom moved.", "Coordinates of k are in the reciprocal axes of the conventional cell.", "The remaining notes are on the crystal's structure and ground state.", "The gap in r²SCAN is typically 20 to 30% too narrow, by our tests."], "structure": {"cell": {"a": 4.261, "b": 11.063, "c": 14.795}, "sites": [["Ba", "4a", 0.0982, 0.1878, 0.386], ["Ba", "4a", 0.1488, 0.4628, 0.8296], ["Ba", "4a", 0.2263, 0.345, 0.093], ["B", "4a", 0.0952, 0.0002, 0.0209], ["B", "4a", 0.234, 0.1421, 0.7614], ["N", "4a", 0.0678, 0.3995, 0.4954], ["N", "4a", 0.0912, 0.2466, 0.7422], ["N", "4a", 0.148, 0.9662, 0.2839], ["N", "4a", 0.2142, 0.1112, 0.0367]], "relaxed_in": "r²SCAN", "starting_structure": "a measured one from the Crystallography Open Database"}, "values": {"r²SCAN_gap_without_the_coupling_eV": 2.88, "r²SCAN_gap_with_the_coupling_eV": 2.87, "valence_top_at": "near k = (0.42, 0.42, 0.04)", "conduction_bottom_at": "Γ", "valence_spin_splitting_meV": 10, "conduction_spin_splitting_meV": 0, "conduction_spin_splitting_coefficient_α_eV_Å": "under 0.05"}, "ground_state": {"method": "r²SCAN", "program": "dft", "energy_above_hull_meV_per_atom": 0, "magnetic_order": "none"}, "notes_on_the_results": {"notes": ["Without the coupling, neither edge is a threefold level that lies clear of the other bands, so no split-off energy is given.", "Spins at the valence edge: the band's two branches lie 10 meV apart. The edge lies 0.133 Å⁻¹ from the zone-boundary point k = (0.5, 0.5, 0), where time reversal makes them meet, and 19 meV higher than the band there. That is more than the splitting, so the edge has been moved by something else, and no linear coefficient describes it.", "Spins at the conduction edge: the band's two branches lie within 1 meV of each other. Near Γ they have no splitting that is linear in k, or one with a coefficient under 0.05 eV Å. The fit gives about 0.019, which is too small to be resolved here."]}, "run_times": {"this_property": ["r²SCAN+SOC single point with band energies (36 atoms, 12 k-points, with a search for the band edges over many further k-points): 3.1 min on 16 vCPUs (AMD EPYC)."]}}